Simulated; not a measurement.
{"material": "amorphous SiO₂/largely crystalline HfO₂ with an oxide layer of 75% Pb and 25% Ce", "family": "dipole layers between amorphous silica and largely crystalline hafnia", "design": {"dopant": "Pb", "codopant": "Ce", "share": 25}, "added_cations_1e14_per_cm2": {"Ce": 1.81, "Pb": 5.44}, "method": "Learned potentials made this structure. NEP89 quenched the two films, and PET-MAD relaxed them, and then, with every mass set to 25 u, melted the middle of the stack at 5000 K, held it at 3200 K for 4.5 ps, cooled it to 1400 K in 9 ps and then to 100 K, and relaxed it. r²SCAN at 500 eV (PAW, Γ point, dipole correction) then relaxed it for up to 12 steps, towards 0.12 eV/Å. Atoms tagged 0 stayed where the potentials put them, and those tagged 2 moved as one body. The undoped stacks' and crystalline oxides' values were calculated beforehand in the DFT code, with the same PAW files. A threshold shift is the vacuum step of a blank, which is the same stack with a layer of HfO₂, less this stack's.", "check_against_measurements": "This method missed its check: for six elements, differences between mean shifts were 0.32 V off, where 0.25 was allowed and predicting no change gives 0.44. That supports a large change's direction, and not its size. The other quantities are unchecked. No measured shift was compared for Ce. No measured shift was compared for Pb.", "limits": "There is no silicon channel, gate metal or fixed charge, and the layer was put at the interface by hand. The potentials have no explicit long-range electrostatics. PET-MAD's energies favour large dipoles more than r²SCAN's do, so it probably exaggerates differences between layers. The slab's free faces can set its gap. The melt's height is fixed by an assumed volume for each oxide, which the added thickness mostly repeats.", "note": "This is one small glass. Its step scatters from glass to glass by 0.6 to 1.2 V, depending on the layer, so only the mean of many is a prediction. A state's shares are as the DFT code divides it among the atoms, and another division would give other shares.", "zero_of_the_shifts": "The blank only adds HfO₂ to HfO₂, which should shift nothing, yet its vacuum step lies 0.26 ± 0.05 V from that of the stack with no layer, for an unknown cause. So the zero of these shifts is unsure by about that much, and those from the blank were mostly more negative than the measured ones.", "threshold_shift_of_all_cells_V": {"mean": -0.707, "standard_error": 0.065, "cells": 122, "mean_from_the_stack_with_no_layer": -0.448}, "r2SCAN": {"vacuum_step_hafnia_less_silica_eV": -0.031, "slab_gap_eV": 1.892, "highest_filled_state_shares": {"Si": 0.02, "O": 0.68, "Hf": 0.01, "Ce": 0.08, "Pb": 0.2}, "lowest_empty_state_shares": {"Si": 0.0, "O": 0.04, "Hf": 0.0, "Ce": 0.95, "Pb": 0.0}, "threshold_shift_V": -1.497, "largest_force_left_eV_per_angstrom": 0.159, "dopants": {"Ce": {"effective_coordination_number": 4.53, "oxygen_bond_angstrom": 2.189, "share_of_its_oxygens_on_Si": 0.09, "share_of_its_oxygens_on_Hf": 0.73}, "Pb": {"effective_coordination_number": 3.57, "oxygen_bond_angstrom": 2.347, "share_of_its_oxygens_on_Si": 0.25, "share_of_its_oxygens_on_Hf": 0.65}}, "Si_O_Si_bridges": 46, "oxygens_on_one_Si": 4, "O_O_bonds": 0}, "structure_from_the_learned_potentials": {"cell_angstrom": [10.5, 10.5, 30.0], "elements": "Si O O O O O O O O O Si O Si O O Si Si Si O O O O Si O O O O O Si O O Si O O O Si Si O O O O O O O O Si O Si O O Si Si Si O Si Si Si Si O O Si O O Si O O O Si O O Si O O O Hf Hf Hf O O Hf Hf O O O O Hf O O O Hf O O Hf O O O Hf O O Hf Hf Hf O Hf O O O O Hf O Hf O O O Hf Hf O O O O Hf O Hf O Hf O O O O Hf O O O O O O O Hf O O O O Hf Hf O Ce Pb O Pb O O O O O Pb Pb Pb Ce O Pb O O", "tags": "101111111000101100001001001001001111110001001000101111111000110011000111211211111111222211121212121221211221222221112122212122121222112111211222111111111111111111", "positions_angstrom": [[6.484, 1.771, 12.786], [1.604, 3.578, 8.776], [9.11, 1.404, 9.947], [0.835, 2.291, 10.771], [8.32, 5.671, 12.36], [8.028, 9.658, 9.947], [7.264, 0.445, 12.159], [5.609, 4.613, 10.618], [5.48, 9.593, 10.713], [5.848, 6.997, 9.139], [1.526, 3.075, 7.243], [8.261, 9.441, 5.512], [9.752, 2.55, 10.85], [1.726, 1.472, 7.178], [9.736, 7.863, 12.178], [0.69, 8.468, 11.872], [8.939, 3.014, 6.158], [4.393, 4.19, 7.185], [9.164, 0.213, 7.635], [5.529, 4.785, 6.126], [5.278, 2.089, 11.739], [5.599, 0.946, 6.34], [9.341, 0.075, 6.017], [3.95, 9.928, 13.279], [7.541, 5.536, 7.696], [2.897, 3.779, 6.579], [4.19, 4.195, 12.961], [0.413, 10.182, 5.755], [8.28, 0.438, 8.955], [1.731, 7.205, 12.01], [4.138, 5.215, 8.418], [7.196, 8.347, 6.144], [1.43, 4.832, 11.042], [7.249, 8.198, 11.961], [3.146, 0.233, 10.856], [2.773, 0.09, 12.464], [1.66, 8.484, 9.258], [7.167, 3.288, 12.736], [1.435, 9.415, 7.995], [3.192, 10.084, 6.107], [8.231, 4.339, 5.455], [1.32, 9.68, 12.753], [5.116, 2.912, 7.881], [6.744, 0.899, 8.67], [8.347, 6.82, 9.967], [7.1, 5.345, 6.136], [7.702, 2.66, 7.182], [7.386, 6.855, 8.64], [3.206, 8.51, 9.719], [7.171, 6.848, 5.456], [1.867, 3.433, 10.33], [4.886, 5.785, 9.722], [4.66, 3.584, 11.536], [8.824, 3.877, 10.48], [4.128, 9.824, 9.901], [8.413, 7.112, 11.578], [7.001, 9.636, 11.204], [1.708, 10.411, 6.739], [7.702, 8.119, 7.673], [9.097, 1.572, 5.366], [8.405, 4.074, 12.07], [3.697, 6.213, 10.732], [4.488, 10.1, 8.336], [6.295, 1.896, 7.479], [0.645, 9.065, 10.37], [2.242, 1.486, 13.115], [5.653, 8.899, 6.162], [4.717, 10.113, 6.727], [10.487, 3.394, 6.669], [3.406, 3.195, 10.585], [2.085, 6.263, 10.711], [1.43, 6.86, 9.33], [4.764, 5.96, 24.634], [1.464, 5.923, 21.009], [3.491, 7.774, 17.209], [6.202, 9.463, 23.107], [7.758, 4.239, 20.401], [9.05, 5.692, 20.849], [4.318, 5.711, 16.6], [7.576, 0.703, 20.461], [1.97, 7.696, 20.189], [2.317, 6.474, 18.343], [6.341, 2.523, 20.998], [9.585, 2.929, 12.479], [2.322, 5.962, 24.582], [0.952, 2.462, 23.102], [10.014, 9.462, 24.633], [5.088, 0.713, 22.816], [3.6, 2.497, 20.881], [3.002, 4.43, 17.458], [9.47, 1.351, 17.871], [10.336, 7.712, 22.819], [3.057, 0.484, 17.454], [5.089, 7.711, 22.82], [6.376, 9.495, 20.967], [10.338, 4.213, 22.818], [10.332, 2.634, 19.168], [2.322, 2.462, 24.575], [1.393, 3.917, 18.715], [8.868, 4.21, 24.211], [6.205, 2.462, 23.112], [5.005, 2.561, 19.391], [10.014, 5.961, 24.633], [5.741, 7.701, 20.177], [1.348, 9.534, 20.934], [5.088, 4.211, 22.819], [2.364, 0.71, 22.62], [9.013, 4.031, 18.617], [0.953, 5.963, 23.107], [2.322, 9.466, 24.58], [3.616, 4.209, 24.208], [7.573, 2.464, 24.589], [7.616, 4.207, 22.626], [3.833, 8.084, 20.266], [2.381, 4.151, 20.536], [8.929, 7.607, 20.594], [7.616, 0.717, 22.627], [8.854, 2.372, 20.558], [7.615, 7.712, 22.626], [4.763, 9.461, 24.631], [3.616, 0.71, 24.205], [4.03, 0.6, 19.317], [6.202, 5.96, 23.109], [0.004, 7.704, 19.333], [3.617, 7.71, 24.209], [7.572, 9.465, 24.58], [6.65, 1.292, 18.751], [2.366, 4.213, 22.621], [8.994, 9.822, 20.128], [8.867, 7.711, 24.21], [10.016, 2.46, 24.631], [10.336, 0.711, 22.815], [5.28, 7.516, 18.189], [7.602, 7.47, 19.23], [4.763, 2.459, 24.634], [1.084, 2.488, 20.946], [1.411, 1.07, 18.83], [2.464, 0.799, 20.549], [7.573, 5.963, 24.582], [4.167, 9.633, 16.467], [6.241, 5.916, 20.994], [2.365, 7.711, 22.625], [0.953, 9.462, 23.106], [8.868, 0.711, 24.21], [1.798, 0.925, 16.014], [10.386, 9.811, 18.295], [5.591, 9.417, 14.626], [6.431, 4.063, 18.749], [3.779, 2.402, 14.616], [4.752, 7.231, 14.419], [2.305, 4.353, 15.548], [2.228, 9.123, 18.191], [3.942, 4.438, 19.338], [6.035, 1.458, 14.275], [0.267, 6.591, 17.068], [7.661, 2.59, 17.212], [6.566, 5.985, 17.315], [3.288, 5.983, 14.359], [3.883, 2.522, 17.48], [0.399, 0.932, 14.401], [10.027, 8.699, 16.696], [2.181, 7.275, 15.726]]}, "structure_after_r2SCAN": {"cell_angstrom": [10.5, 10.5, 30.0], "elements": "Si O O O O O O O O O Si O Si O O Si Si Si O O O O Si O O O O O Si O O Si O O O Si Si O O O O O O O O Si O Si O O Si Si Si O Si Si Si Si O O Si O O Si O O O Si O O Si O O O Hf Hf Hf O O Hf Hf O O O O Hf O O O Hf O O Hf O O O Hf O O Hf Hf Hf O Hf O O O O Hf O Hf O O O Hf Hf O O O O Hf O Hf O Hf O O O O Hf O O O O O O O Hf O O O O Hf Hf O Ce Pb O Pb O O O O O Pb Pb Pb Ce O Pb O O", "tags": "101111111000101100001001001001001111110001001000101111111000110011000111211211111111222211121212121221211221222221112122212122121222112111211222111111111111111111", "positions_angstrom": [[6.479, 1.799, 12.812], [1.604, 3.578, 8.776], [9.095, 1.432, 9.924], [0.819, 2.283, 10.721], [8.336, 5.686, 12.352], [8.031, 9.67, 9.951], [7.242, 0.471, 12.144], [5.631, 4.6, 10.57], [5.48, 9.577, 10.699], [5.848, 6.997, 9.139], [1.526, 3.075, 7.243], [8.261, 9.441, 5.512], [9.747, 2.578, 10.818], [1.726, 1.472, 7.178], [9.751, 7.86, 12.187], [0.703, 8.463, 11.857], [8.939, 3.014, 6.158], [4.393, 4.19, 7.185], [9.164, 0.213, 7.635], [5.529, 4.785, 6.126], [5.261, 2.108, 11.773], [5.599, 0.946, 6.34], [9.341, 0.075, 6.017], [3.971, 10.081, 13.251], [7.541, 5.536, 7.696], [2.897, 3.779, 6.579], [4.184, 4.305, 12.866], [0.413, 10.182, 5.755], [8.28, 0.438, 8.955], [1.735, 7.192, 11.966], [4.138, 5.215, 8.418], [7.196, 8.347, 6.144], [1.448, 4.814, 11.03], [7.265, 8.219, 11.955], [3.128, 0.248, 10.81], [2.751, 0.151, 12.431], [1.668, 8.474, 9.248], [7.166, 3.317, 12.692], [1.435, 9.415, 7.995], [3.192, 10.084, 6.107], [8.231, 4.339, 5.455], [1.357, 9.652, 12.726], [5.116, 2.912, 7.881], [6.744, 0.899, 8.67], [8.353, 6.833, 9.962], [7.1, 5.345, 6.136], [7.702, 2.66, 7.182], [7.386, 6.855, 8.64], [3.21, 8.505, 9.712], [7.171, 6.848, 5.456], [1.882, 3.411, 10.328], [4.895, 5.784, 9.716], [4.669, 3.601, 11.509], [8.824, 3.906, 10.441], [4.126, 9.826, 9.902], [8.417, 7.133, 11.575], [6.994, 9.653, 11.208], [1.708, 10.411, 6.739], [7.702, 8.119, 7.673], [9.097, 1.572, 5.366], [8.401, 4.094, 12.033], [3.704, 6.215, 10.72], [4.488, 10.1, 8.336], [6.295, 1.896, 7.479], [0.634, 9.037, 10.35], [2.104, 1.529, 12.977], [5.653, 8.899, 6.162], [4.717, 10.113, 6.727], [10.487, 3.394, 6.669], [3.426, 3.179, 10.545], [2.093, 6.242, 10.68], [1.446, 6.846, 9.299], [4.522, 6.184, 24.318], [1.199, 6.15, 20.683], [3.363, 7.961, 17.14], [5.96, 9.687, 22.792], [7.514, 4.454, 20.073], [8.806, 5.9, 20.573], [4.133, 5.94, 16.455], [7.3, 0.93, 20.152], [1.659, 7.901, 19.834], [1.912, 6.618, 17.888], [6.082, 2.738, 20.688], [9.59, 2.964, 12.444], [2.08, 6.186, 24.267], [0.71, 2.686, 22.786], [9.772, 9.686, 24.318], [4.846, 0.937, 22.5], [3.33, 2.736, 20.562], [2.715, 4.659, 17.188], [9.203, 1.547, 17.52], [10.095, 7.936, 22.504], [2.788, 0.657, 17.231], [4.847, 7.935, 22.505], [6.075, 9.706, 20.631], [10.096, 4.437, 22.502], [10.049, 2.833, 18.834], [2.08, 2.686, 24.26], [1.138, 4.07, 18.401], [8.626, 4.434, 23.895], [5.963, 2.686, 22.796], [4.744, 2.812, 19.085], [9.772, 6.185, 24.318], [5.564, 7.922, 19.76], [1.164, 9.732, 20.629], [4.846, 4.435, 22.504], [2.122, 0.934, 22.304], [8.752, 4.245, 18.318], [0.711, 6.187, 22.792], [2.08, 9.69, 24.265], [3.374, 4.433, 23.892], [7.331, 2.688, 24.274], [7.374, 4.431, 22.311], [3.578, 7.981, 19.437], [2.098, 4.366, 20.227], [8.711, 7.799, 20.358], [7.374, 0.941, 22.311], [8.587, 2.572, 20.237], [7.373, 7.936, 22.31], [4.521, 9.685, 24.316], [3.374, 0.934, 23.89], [3.744, 0.79, 19.066], [5.96, 6.184, 22.794], [-0.25, 7.953, 19.048], [3.375, 7.934, 23.893], [7.331, 9.689, 24.265], [6.368, 1.498, 18.435], [2.124, 4.437, 22.306], [8.735, 10.066, 19.842], [8.625, 7.935, 23.894], [9.774, 2.684, 24.315], [10.095, 0.935, 22.5], [5.318, 7.875, 17.706], [7.427, 7.698, 18.949], [4.521, 2.683, 24.318], [0.801, 2.714, 20.635], [1.101, 1.243, 18.535], [2.172, 1.053, 20.257], [7.331, 6.187, 24.267], [3.94, 9.824, 16.314], [6.006, 6.174, 20.657], [2.123, 7.935, 22.31], [0.711, 9.686, 22.79], [8.626, 0.935, 23.894], [1.649, 1.275, 15.743], [10.086, 9.999, 18.011], [5.565, 9.58, 14.714], [6.162, 4.29, 18.462], [3.536, 2.547, 14.518], [4.989, 7.319, 14.249], [2.263, 4.528, 15.208], [1.908, 9.326, 17.899], [3.655, 4.7, 19.047], [6.124, 1.522, 14.323], [0.208, 6.989, 16.295], [7.383, 2.751, 16.85], [6.43, 6.162, 16.923], [3.409, 6.206, 14.156], [3.628, 2.731, 17.236], [0.202, 0.868, 14.251], [10.008, 9.144, 16.175], [2.215, 7.586, 15.391]]}, "run_times": ["melt and quench of 2 cells with the learned potential PET-MAD, 64 runs (162 atoms): 2,190 to 7,304 s each on 4 vCPUs (AMD EPYC, Intel Xeon).", "r²SCAN relaxation, 128 runs (162 atoms): 320 to 14,587 s each on 16 vCPUs (AMD EPYC, Intel Xeon).", "HSE06 single point, 3 runs (162 atoms): 591 to 923 s each on 16 vCPUs (AMD EPYC)."]}